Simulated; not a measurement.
{"formula": "Ni7Rh2Cu2", "space_group": "P-1", "property": "band gap", "method": {"name": "HSE06, without phonons or spin–orbit coupling", "program": "dft", "known_error": "In our tests HSE06 closed several narrow gaps, of up to 0.3 eV, and an optical one of 0.75 eV. A zero can also be false where the real crystal has a lower symmetry."}, "notes": ["The remaining notes are on the crystal's structure and ground state.", "r²SCAN can give a metal moments that are too large, or that the real one lacks, and can choose the wrong order."], "caution": "The crystal's structure or ground state is in some doubt; see the notes after the results.", "structure": {"cell": {"a": 4.363, "b": 5.643, "c": 5.665, "alpha": 107.58, "beta": 97.09, "gamma": 104.81}, "sites": [["Ni", "1a", 0, 0, 0], ["Ni", "2i", 0.1816, 0.7357, 0.6423], ["Ni", "2i", 0.2736, 0.0853, 0.4563], ["Ni", "2i", 0.4582, 0.8276, 0.0951], ["Rh", "2i", 0.3638, 0.4513, 0.2707], ["Cu", "2i", 0.0849, 0.3564, 0.8133]], "relaxed_in": "r²SCAN", "starting_structure": "a calculated one from the Alexandria database"}, "values": {"band_gap_eV": 0.0}, "ground_state": {"method": "r²SCAN", "program": "dft", "energy_above_hull_meV_per_atom": 38, "band_gap_eV": 0.0, "magnetic_order": "ferromagnetic"}, "notes_on_the_results": {"notes": ["Neither spin has a gap at the Fermi level in HSE06.", "The remaining notes are on the crystal's structure and ground state.", "The ground state leaves out spin–orbit coupling, which is strong on Rh, and can change or remove the moments, and with them the order and any gap."]}, "run_times": {"this_property": ["HSE06 single point with band energies (11 atoms, 120 k-points, bands at 16 k-points, spin-polarised): 2.9 min on 16 vCPUs (AMD EPYC).", "HSE06 single point (11 atoms, 120 k-points, spin-polarised): 1.9 min on 16 vCPUs (AMD EPYC).", "Together these used 76 vCPU-minutes."]}}